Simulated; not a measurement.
{"material": "GaN with Sc on 16.7% of the cation sites, with the dopants filling whole columns along c, stress-free", "wanted": "its permittivity, stiffness and piezoelectric constants", "series": ["GaN with 8 Sc on cation sites, in a cell of 48 formula units, stress-free: the dopants' arrangement changes", "GaN with n Sc on cation sites, in a cell of 48 formula units, with the dopants filling whole columns along c, stress-free: the number n changes"], "method": "Plane-wave PAW DFT in our DFT code, at 0 K, in a neutral periodic cell of 48 formula units, Ga40Sc8N48, with a smooth cutoff centred at 570 eV (510 in HSE06). Structures were searched with the learned potential PET-MAD, and relaxed on the forces of r²SCAN+rVV10. The cell's a and c are relaxed, and it keeps its hexagonal shape. Values in r²SCAN, PBEsol, LDA and HSE06 are each relaxed again in that functional, on its own lattice. Gaps are between the last filled and the first empty level on four k-points that include Γ, after a search for lower electronic states. Optical permittivities and Born charges are by perturbation theory, on k-points that our DFT code refines. The ions' harmonic response, the stiffness and the Berry phases are by finite differences on a shifted 2×2×2 k-mesh, and in HSE06 on those four points.", "definitions": "Permittivities are relative and at fixed strain, stiffnesses are at fixed field, and piezoelectric constants are the proper ones. All are those of one domain, with no part from moving walls, hopping defects or a change of phase. Axis 3 is c, from a cation to the anion that it bonds along c, and the tensors are averaged about it. d33f = e33/C33 and e31f = e31 − e33·C13/C33 are a clamped film's, kt² = e33²/(e33² + ε₀·ε33·C33), and the sound speed is the longitudinal one at open circuit. The effective polar frequency is that at which one vibration with all the Born charges' strength would give the ions' part of the permittivity. The shifts are means along axis 3, for a field or a strain along it, and linearity is tested only there. Coordinations are Hoppe's effective ones.", "known_errors": ["Mean errors of r²SCAN+rVV10 against measurements at room temperature, with marks that were set beforehand: undoped wurtzites' stiffness, 5% on 15 values (mark 10%); undoped wurtzites' piezoelectric constants, 17% on 6 values (mark 20%); undoped wurtzites' static permittivity, 8% on 5 values (mark 15%); d33 in wurtzite alloys other than AlScN, 57% on 4 values (mark 30%), which misses; their gain in d33, 37% on 6 changes with doping (mark 50%); wurtzites' optical permittivity, 12% on 11 values (mark 10%) and 37% on 5 changes with doping (mark 50%), which misses.", "For GaN alone, the sizes were off by these amounts: static permittivity +0 to +1% (2 values); stiffness −2 to +5% (5 values); optical permittivity +1% (1 value).", "Most alloys' measured values are films' or resonators', and laboratories differ by up to about half, so that error may not all be the method's. Strained films, GaN's piezoelectric constants and hosts other than AlN, GaN and ZnO weren't checked against measurements.", "Against denser k-meshes, in three alloys, the semilocal permittivities, stiffnesses and e33 moved by 0.2% at most, and the shears' e by under 2%.", "In 8 polar cells VASP, along our DFT code's patterns of shifts, differed on average by 12.6% in the ions' part of ε33, 1.2% in e33 and 0.3% in C33.", "In 12 nitride alloys, the standard deviation between two or three quasi-random arrangements was 0 to 8% in e33, 1 to 12% in d33f and 0 to 5% in ε33."], "phases": {"wurtzite": {"static_permittivity_33": {"r²SCAN+rVV10": 11.6, "r²SCAN": 11.69, "PBEsol": 12.27, "LDA": 11.85, "HSE06": 11.3}, "static_permittivity_11": {"r²SCAN+rVV10": 10.15, "r²SCAN": 10.22, "PBEsol": 10.73, "LDA": 10.38, "HSE06": 9.83}, "optical_permittivity_33": {"r²SCAN+rVV10": 5.7, "r²SCAN": 5.69, "PBEsol": 6.19, "LDA": 6.04, "HSE06": 5.34}, "optical_permittivity_11": {"r²SCAN+rVV10": 5.59, "r²SCAN": 5.58, "PBEsol": 6.05, "LDA": 5.92, "HSE06": 5.24}, "e33_C_per_m2": {"r²SCAN+rVV10": 1.21, "r²SCAN": 1.14, "PBEsol": 1.17, "LDA": 1.25, "HSE06": 1.17}, "e31_C_per_m2": {"r²SCAN+rVV10": -0.49, "r²SCAN": -0.45, "PBEsol": -0.47, "LDA": -0.51, "HSE06": -0.46}, "e15_C_per_m2": {"r²SCAN+rVV10": -0.3, "r²SCAN": -0.27, "PBEsol": -0.28, "LDA": -0.31, "HSE06": -0.28}, "d33_pm_per_V": {"r²SCAN+rVV10": 5.5, "r²SCAN": 5.1, "PBEsol": 5.6, "LDA": 5.7, "HSE06": 5.2}, "d31_pm_per_V": {"r²SCAN+rVV10": -2.4, "r²SCAN": -2.2, "PBEsol": -2.5, "LDA": -2.5, "HSE06": -2.2}, "d15_pm_per_V": {"r²SCAN+rVV10": -3.4, "r²SCAN": -3.1, "PBEsol": -3.5, "LDA": -3.7, "HSE06": -3.1}, "d33f_pm_per_V": {"r²SCAN+rVV10": 3.78, "r²SCAN": 3.58, "PBEsol": 3.86, "LDA": 3.87, "HSE06": 3.66}, "e31f_C_per_m2": {"r²SCAN+rVV10": -0.92, "r²SCAN": -0.84, "PBEsol": -0.89, "LDA": -0.96, "HSE06": -0.86}, "thickness_coupling_kt2_percent": {"r²SCAN+rVV10": 4.3, "r²SCAN": 3.8, "PBEsol": 4.0, "LDA": 4.4, "HSE06": 4.1}, "C33_GPa": {"r²SCAN+rVV10": 321, "r²SCAN": 318, "PBEsol": 303, "LDA": 323, "HSE06": 321}, "C11_GPa": {"r²SCAN+rVV10": 319, "r²SCAN": 317, "PBEsol": 302, "LDA": 320, "HSE06": 324}, "C12_GPa": {"r²SCAN+rVV10": 143, "r²SCAN": 139, "PBEsol": 136, "LDA": 147, "HSE06": 140}, "C13_GPa": {"r²SCAN+rVV10": 113, "r²SCAN": 110, "PBEsol": 108, "LDA": 117, "HSE06": 111}, "C44_GPa": {"r²SCAN+rVV10": 86, "r²SCAN": 87, "PBEsol": 81, "LDA": 84, "HSE06": 90}, "sound_speed_along_c_km_per_s": {"r²SCAN+rVV10": 7.72, "r²SCAN": 7.7, "PBEsol": 7.51, "LDA": 7.66, "HSE06": 7.74}, "gap_eV": {"r²SCAN+rVV10": 2.76, "r²SCAN": 2.76, "PBEsol": 2.31, "LDA": 2.54, "HSE06": 3.57}, "lattice_constants_A": {"r²SCAN+rVV10": [3.237, 5.187], "r²SCAN": [3.244, 5.199], "PBEsol": [3.24, 5.194], "LDA": [3.21, 5.147], "HSE06": [3.244, 5.192]}, "what_explains_them_in_r²SCAN+rVV10": {"c_over_a": 1.602, "mean_u": 0.3811, "least_and_most_buckling_of_a_column_A": [0.48, 0.66], "volume_per_cation_site_A3": 23.53, "density_g_per_cm3": 5.618, "by_element": {"Ga": {"coordination": 4.0, "bond_A": 1.949, "bader_charge_e": 1.66, "born_charge_11_33_e": [2.67, 2.76], "shift_against_N_pm_per_MV_per_cm": 0.25, "shift_against_N_pm_per_percent_of_strain": 0.91}, "Sc": {"coordination": 4.0, "bond_A": 2.08, "bader_charge_e": 1.9, "born_charge_11_33_e": [3.05, 3.31], "shift_against_N_pm_per_MV_per_cm": 0.35, "shift_against_N_pm_per_percent_of_strain": 1.79}, "N": {"coordination": 3.9, "bond_A": 1.965, "bader_charge_e": -1.7, "born_charge_11_33_e": [-2.73, -2.85]}}, "largest_shear_stress_that_the_held_shape_leaves_GPa": 0.3, "effective_polar_frequency_11_33_per_cm": [548, 502], "ions'_part_of_the_permittivity_33": {"linear": 5.9, "between fields of ±1 MV/cm": 5.9}, "with_the_ions_clamped": {"e33_C_per_m2": -0.87, "C33_GPa": 409}, "ions'_part_of_e33_C_per_m2": {"linear": 2.08, "between strains of ±0.5%": 2.08}}}}, "changes": {"from": "GaN with Sc on 16.7% of the cation sites, stress-free", "the wurtzite phase's static permittivity along c": {"r²SCAN+rVV10": -0.1, "r²SCAN": -0.09, "PBEsol": -0.1, "LDA": -0.09, "HSE06": -0.09, "methods_agree_on_the_sign": "yes"}, "the wurtzite phase's e33, in C/m²": {"r²SCAN+rVV10": 0.0, "r²SCAN": 0.01, "PBEsol": 0.01, "LDA": 0.01, "HSE06": 0.0, "methods_agree_on_the_sign": "too close to tell"}, "the wurtzite phase's d33 with its plane clamped, in pm/V": {"r²SCAN+rVV10": -0.11, "r²SCAN": -0.09, "PBEsol": -0.09, "LDA": -0.11, "HSE06": -0.08, "methods_agree_on_the_sign": "yes"}, "the wurtzite phase's thickness coupling kt², in %": {"r²SCAN+rVV10": 0.0, "r²SCAN": 0.0, "PBEsol": 0.0, "LDA": -0.1, "HSE06": -0.1, "methods_agree_on_the_sign": "too close to tell"}, "the wurtzite phase's C33, in GPa": {"r²SCAN+rVV10": 11, "r²SCAN": 9, "PBEsol": 9, "LDA": 11, "HSE06": 9, "methods_agree_on_the_sign": "yes"}}, "r²SCAN+rVV10_structure_of_the_wurtzite_phase": {"cell_A": [[9.711, 0.0, 0.0], [0.0, 11.213, 0.0], [0.0, 0.0, 10.373]], "fractional_positions": {"Ga": "0.9963 0.0009 0.0007; 0.1626 0.2512 0.0000; 0.0012 0.1669 0.2506; 0.1611 0.4166 0.2511; 0.9963 0.0009 0.5007; 0.1626 0.2512 0.5000; 0.0012 0.1669 0.7506; 0.1611 0.4166 0.7511; 0.9952 0.4991 0.0009; 0.1607 0.7519 0.0005; 0.0019 0.6661 0.2503; 0.1609 0.9158 0.2511; 0.9952 0.4991 0.5009; 0.1607 0.7519 0.5005; 0.0019 0.6661 0.7503; 0.1609 0.9158 0.7511; 0.5040 0.2456 0.0004; 0.3307 0.1666 0.2505; 0.5040 0.2456 0.5004; 0.3307 0.1666 0.7505; 0.5004 0.7535 0.0004; 0.3281 0.6743 0.2506; 0.5013 0.9187 0.2503; 0.5004 0.7535 0.5004; 0.3281 0.6743 0.7506; 0.5013 0.9187 0.7503; 0.6718 0.9987 0.0002; 0.8341 0.2485 0.0004; 0.6703 0.1611 0.2500; 0.8383 0.4124 0.2513; 0.6718 0.9987 0.5002; 0.8341 0.2485 0.5004; 0.6703 0.1611 0.7500; 0.8383 0.4124 0.7513; 0.6730 0.4976 0.0022; 0.8373 0.7519 0.0008; 0.8378 0.9189 0.2506; 0.6730 0.4976 0.5022; 0.8373 0.7519 0.5008; 0.8378 0.9188 0.7506", "Sc": "0.3321 0.0000 0.9964; 0.5025 0.4101 0.2473; 0.3321 0.0000 0.4964; 0.5025 0.4101 0.7473; 0.3287 0.5038 0.9967; 0.3287 0.5038 0.4967; 0.6694 0.6697 0.2468; 0.6694 0.6697 0.7468", "N": "0.0004 0.0033 0.1889; 0.1660 0.2511 0.1889; 0.9992 0.1656 0.4393; 0.1537 0.4134 0.4382; 0.0004 0.0033 0.6889; 0.1661 0.2511 0.6889; 0.9992 0.1656 0.9393; 0.1537 0.4134 0.9382; 0.9987 0.5002 0.1893; 0.1627 0.7518 0.1886; 0.9988 0.6641 0.4391; 0.1537 0.9139 0.4383; 0.9987 0.5002 0.6893; 0.1627 0.7518 0.6886; 0.9988 0.6641 0.9391; 0.1537 0.9139 0.9383; 0.3298 0.9992 0.2005; 0.5019 0.2340 0.1872; 0.3318 0.1773 0.4379; 0.5079 0.4129 0.4506; 0.3298 0.9992 0.7005; 0.5019 0.2340 0.6872; 0.3318 0.1773 0.9379; 0.5079 0.4129 0.9506; 0.3256 0.5056 0.2002; 0.4904 0.7560 0.1874; 0.3311 0.6809 0.4379; 0.5117 0.9155 0.4375; 0.3256 0.5056 0.7002; 0.4904 0.7560 0.6874; 0.3311 0.6809 0.9379; 0.5117 0.9155 0.9375; 0.6702 0.9968 0.1887; 0.8349 0.2473 0.1895; 0.6700 0.1639 0.4388; 0.8343 0.4136 0.4394; 0.6702 0.9968 0.6887; 0.8349 0.2473 0.6895; 0.6700 0.1639 0.9388; 0.8343 0.4136 0.9394; 0.6785 0.4948 0.1890; 0.8458 0.7567 0.1880; 0.6682 0.6662 0.4508; 0.8347 0.9165 0.4388; 0.6785 0.4948 0.6890; 0.8458 0.7567 0.6880; 0.6682 0.6662 0.9508; 0.8347 0.9165 0.9388"}}, "run_times": ["one phase's search with PET-MAD, and its r²SCAN+rVV10 relaxations in our DFT code, 2 runs (96 atoms): 120 to 176 s each on 8 vCPUs (AMD EPYC).", "r²SCAN+rVV10 relaxations and responses to fields and strains, for 1 phase, in our DFT code (96 atoms): 133 s on one H200.", "the phases relaxed again in r²SCAN, in our DFT code, with steps from PET-MAD (96 atoms): 51 s on 8 vCPUs (AMD EPYC).", "r²SCAN relaxations and responses to fields and strains, for 1 phase, in our DFT code (96 atoms): 88 s on one H200.", "the phases relaxed again in PBEsol, in our DFT code, with steps from PET-MAD (96 atoms): 50 s on 8 vCPUs (AMD EPYC).", "PBEsol relaxations and responses to fields and strains, for 1 phase, in our DFT code (96 atoms): 69 s on one H200.", "the phases relaxed again in LDA, in our DFT code, with steps from PET-MAD (96 atoms): 52 s on 8 vCPUs (AMD EPYC).", "LDA relaxations and responses to fields and strains, for 1 phase, in our DFT code (96 atoms): 60 s on one H200.", "HSE06 relaxations and responses to fields and strains, for 1 phase, in our DFT code (96 atoms): 225 s on one H200."]}